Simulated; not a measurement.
{"formula": "Sc2Zn16Sn", "space_group": "R3m", "property": "relaxed structure and formation energy", "method": {"name": "r²SCAN", "program": "dft", "known_error": "On alloys and other crystals with few anions or none in our tests, it missed measured formation enthalpies by 0.05 eV per atom and volumes by 1.5% on average. Its competing phases and elements may have used any of our builds. Put on one zero, their energies agreed within 0.13 meV per atom in nine of ten, but about one magnetic run in fifty ended in another state."}, "notes": ["A learned potential took the relaxation's first steps, and DFT finished it. No distortion of lower symmetry was looked for, except any that an order of spins or orbitals brings, so the crystal may be unstable against one.", "The values with spin–orbit coupling rest on a further run, with no atom moved. All the others leave it out.", "The hull is built from a list of measured and predicted phases of these elements, in the same method. Most of those were relaxed by a learned potential and then loosely by DFT, which in a few left the potential's cell as it was.", "In our tests the cohesive energies of 22 transition metals missed by 0.4 eV per atom on average, and a compound carries its elements' errors in proportion.", "The states at the Fermi level are averaged over about 0.1 eV.", "A label such as Sc1 counts that element's sites, in the structure's order.", "The formation energy is relative to hcp Sc (ferromagnetic in r²SCAN, unlike the real metal; the moments lower that metal by about 40 meV per Sc atom), hcp Zn and grey Sn.", "Our list of phases has no other structure of this formula, so none was compared.", "r²SCAN puts grey tin, the reference for Sn, about 0.1 eV per atom too far below white tin, the metal (against the real difference in Mehl et al., arXiv:2010.07168). So a metal's formation energy can be about 0.1 eV too high for each Sn atom, as our fit to measured intermetallics also finds, with a wide scatter. That changes its energy above the hull only where elemental Sn is a competing phase."], "structure": {"cell": {"a": 8.926, "c": 12.798}, "sites": [["Sc", "3a", 0, 0, 0], ["Sc", "3a", 0, 0, 0.324], ["Zn", "3a", 0, 0, 0.5531], ["Zn", "9b", 0.1593, 0.8407, 0.4914], ["Zn", "9b", 0.1631, 0.8369, 0.1503], ["Zn", "9b", 0.1791, 0.8209, 0.8342], ["Zn", "18c", 0.0012, 0.3189, 0.6582], ["Sn", "3a", 0, 0, 0.7608]], "relaxed_in": "r²SCAN", "before_relaxation": {"source": "a calculated one from the Alexandria database", "space_group": "R3m", "cell": {"a": 9.074, "c": 12.933}, "sites": [["Sc", "3a", 0, 0, 0], ["Sc", "3a", 0, 0, 0.3204], ["Zn", "3a", 0, 0, 0.5503], ["Zn", "9b", 0.1598, 0.8402, 0.4895], ["Zn", "9b", 0.1634, 0.8366, 0.1496], ["Zn", "9b", 0.1804, 0.8196, 0.8311], ["Zn", "18c", 0.0016, 0.3228, 0.6564], ["Sn", "3a", 0, 0, 0.7583]]}}, "values": {"formation_energy_eV_per_atom": -0.181, "energy_above_hull_meV_per_atom": 28, "cohesive_energy_eV_per_atom": 2.02, "band_gap_eV": 0.0, "states_at_fermi_level_per_eV_per_atom": 0.24, "unenhanced_sommerfeld_coefficient_mJ_per_K2_per_mol_of_atoms": 0.56, "density_g_per_cm3": 7.08, "volume_Å3_per_atom": 15.49, "magnetic_order": "none", "formation_energy_with_spin_orbit_eV_per_atom": -0.181, "band_gap_with_spin_orbit_eV": 0.0, "states_at_fermi_level_with_spin_orbit_per_eV_per_atom": 0.24, "dimensions_of_bonding": 3, "is_polar": true, "nearest_neighbours_Å": {"Zn–Zn": 2.47, "Zn–Sn": 2.66, "Sc–Zn": 2.93}, "neighbours": {"Sc1": "18 Zn at 3.04 to 3.50 Å and 1 Sn at 3.06 Å", "Sc2": "19 Zn at 2.93 to 3.36 Å", "Zn1": "12 Zn (3 at 2.59, 3 at 2.78 and 6 at 3.14 Å), 1 Sn at 2.66 Å and 1 Sc at 2.93 Å", "Zn2": "9 Zn at 2.55 to 2.73 Å, 1 Sn at 2.81 Å and 1 Sc at 3.26 Å", "Zn3": "9 Zn at 2.47 to 2.78 Å and 3 Sc (1 at 3.17, 1 at 3.33 and 1 at 3.36 Å) [distorted icosahedron]", "Zn4": "8 Zn at 2.47 to 2.73 Å, 1 Sn at 2.92 Å and 3 Sc (1 at 3.11, 1 at 3.21 and 1 at 3.49 Å) [distorted icosahedron]", "Zn5": "9 Zn at 2.56 to 3.14 Å, 2 Sc at 3.04 and 3.05 Å and 1 Sn at 3.13 Å", "Sn": "13 Zn at 2.66 to 3.13 Å and 1 Sc at 3.06 Å"}, "lowest_mixture_of_other_formulas": [{"formula": "Sc2Zn17", "space_group": "R-3m", "share_of_atoms": 0.933, "formation_energy_eV_per_atom": -0.212, "structure_is_by_analogy": true}, {"formula": "Sn", "share_of_atoms": 0.046}, {"formula": "ScZnSn", "space_group": "P6_3/mmc", "share_of_atoms": 0.021, "formation_energy_eV_per_atom": -0.508, "structure_is_by_analogy": true}], "energy_above_that_mixture_meV_per_atom": 28}, "notes_on_the_results": {"notes": ["No lower state came from starting with parallel or opposed spins."]}, "run_times": {"relaxation_and_ground_state": ["The learned potential PET-MAD, first guess at the structure, which DFT may not use (19 atoms): 21 s on 4 vCPUs (AMD EPYC).", "r²SCAN single point, 3 runs (19 atoms): from 16 s (112 k-points, light settings) to 32 s (128 k-points, light settings) on 4 vCPUs, summing to 74 s.", "r²SCAN single point, 9 runs: from 10 s (19 atoms, 112 k-points, spin-polarised, light settings) to 59 s (38 atoms, 64 k-points, spin-polarised, light settings) on 16 vCPUs (Intel Xeon), summing to 3.1 min.", "r²SCAN relaxation (19 atoms, 175 k-points, 4 steps): 14 s on 16 vCPUs (Intel Xeon).", "r²SCAN single point with band energies (19 atoms, 175 k-points, bands at 98 k-points): 29 s on 16 vCPUs (Intel Xeon).", "r²SCAN single point with density of states (19 atoms, 80 k-points, 640-point k-mesh for the density of states): 18 s on 16 vCPUs (Intel Xeon).", "r²SCAN+SOC single point with density of states (19 atoms, 80 k-points, 640-point k-mesh for the density of states): 81 s on 16 vCPUs (Intel Xeon).", "Together these used 94 vCPU-minutes."]}}